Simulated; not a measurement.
{"series": "HCl splitting across Si–Si in amorphous films", "what_changes": "the film", "about": "These values are gathered from the members' own records, and the series may have further members that aren't given here. A pair of members is compared in the methods that have both. The methods disagree on it if two put it in opposite orders, each by more than any stated margin, and it's otherwise too close to tell if one is within that margin. Signs are counted likewise. A percentage is null where the mean size is within the margin. Agreement between methods doesn't show that they're right.", "quantities": [{"quantity": "the lowest top over the free gas, in eV", "methods_and_checks": ["Plane-wave PAW DFT in VASP 6.6.1, at Γ, in periodic amorphous cells with no surface, which a learned potential quenched or annealed and DFT relaxed. The learned potential PET-MAD searched the bonds, and r²SCAN+rVV10 repeated a few. The other methods are single points at its structures. A molecule H–Y splits across a bond M–X, to give M–Y and X–H. It reacts, with no second one to help it, and energies have no zero-point term. A top is a path's highest saddle, and its barrier counts from the lowest minimum found before it, inside the film. A lowest value is among the few bonds that DFT repeated, and a typical one is a mean over about three near the potential's median. Energies over the free gas include the strain of making room in a cell of fixed volume, which a surface would spare, and which can outweigh the bonds' own energies in a dense film or for a large molecule. At a metal, Y usually ends among several cations, of which M is only one and needn't be the nearest, so a film's different bonds can give much the same products. In a silicate X may have no second Si, so that the reaction there cuts no bridge between two Si. These reactions missed our thin check against measurements: the lowest energies of reaction were about 1.1 eV (530%) too low, the measured ones lay between our lowest and typical ones, and one of three orders was wrong. In small molecules all four functionals put such tops about 0.2 eV (15%) under CCSD(T)'s, so their agreement doesn't bound the error. A typical value is also unsure by about 0.2 eV (11 to 27%), from the choice of bonds. In films with a metal, a harder search moved values by up to 0.4 eV (about half their size), and a large molecule's typical ones by far more."], "members": [{"member": "amorphous SiOₓ with x = 1.5", "r²SCAN+rVV10": 0.7, "r²SCAN": 0.98, "rev-vdW-DF2": 0.76, "PBE0-D3(BJ)": 0.86}, {"member": "amorphous SiOₓ with x = 1.75", "r²SCAN+rVV10": 0.92, "r²SCAN": 1.19, "rev-vdW-DF2": 1.07, "PBE0-D3(BJ)": 1.1}, {"member": "hydrogenated amorphous silicon carbide (SiC:H) with 42% H", "r²SCAN+rVV10": 0.26, "r²SCAN": 0.56, "rev-vdW-DF2": 0.29, "PBE0-D3(BJ)": 0.35}, {"member": "hydrogenated amorphous silicon, with 10% H", "note": "Of the 6 bonds studied, the molecule falls apart with no barrier once it's put there at 1 and splits at another bond first at 1. The lowest start with no barrier lies about 1.0 eV over the free gas, in r²SCAN+rVV10. M and X stay bonded.", "r²SCAN": 0.22, "rev-vdW-DF2": -0.09, "PBE0-D3(BJ)": -0.07}, {"member": "silicon-rich hydrogenated amorphous silicon nitride (SiN:H) with 13% H", "note": "Of the 6 bonds studied, the molecule splits at another bond first at 1. M and X stay bonded. The path's stretches weren't all joined by saddles' own descents, so it may have a further hump.", "r²SCAN+rVV10": 0.78, "r²SCAN": 1.12, "rev-vdW-DF2": 0.81, "PBE0-D3(BJ)": 0.78}]}, {"quantity": "the barrier at the bond with the lowest top, in eV", "methods_and_checks": ["Plane-wave PAW DFT in VASP 6.6.1, at Γ, in periodic amorphous cells with no surface, which a learned potential quenched or annealed and DFT relaxed. The learned potential PET-MAD searched the bonds, and r²SCAN+rVV10 repeated a few. The other methods are single points at its structures. A molecule H–Y splits across a bond M–X, to give M–Y and X–H. It reacts, with no second one to help it, and energies have no zero-point term. A top is a path's highest saddle, and its barrier counts from the lowest minimum found before it, inside the film. A lowest value is among the few bonds that DFT repeated, and a typical one is a mean over about three near the potential's median. Energies over the free gas include the strain of making room in a cell of fixed volume, which a surface would spare, and which can outweigh the bonds' own energies in a dense film or for a large molecule. At a metal, Y usually ends among several cations, of which M is only one and needn't be the nearest, so a film's different bonds can give much the same products. In a silicate X may have no second Si, so that the reaction there cuts no bridge between two Si. These reactions missed our thin check against measurements: the lowest energies of reaction were about 1.1 eV (530%) too low, the measured ones lay between our lowest and typical ones, and one of three orders was wrong. In small molecules all four functionals put such tops about 0.2 eV (15%) under CCSD(T)'s, so their agreement doesn't bound the error. A typical value is also unsure by about 0.2 eV (11 to 27%), from the choice of bonds. In films with a metal, a harder search moved values by up to 0.4 eV (about half their size), and a large molecule's typical ones by far more."], "members": [{"member": "amorphous SiOₓ with x = 1.5", "r²SCAN+rVV10": 1.13, "r²SCAN": 1.13, "rev-vdW-DF2": 1.12, "PBE0-D3(BJ)": 1.25}, {"member": "amorphous SiOₓ with x = 1.75", "r²SCAN+rVV10": 1.41, "r²SCAN": 1.42, "rev-vdW-DF2": 1.5, "PBE0-D3(BJ)": 1.55}, {"member": "hydrogenated amorphous silicon carbide (SiC:H) with 42% H", "r²SCAN+rVV10": 0.58, "r²SCAN": 0.59, "rev-vdW-DF2": 0.56, "PBE0-D3(BJ)": 0.66}, {"member": "hydrogenated amorphous silicon, with 10% H", "note": "Of the 6 bonds studied, the molecule falls apart with no barrier once it's put there at 1 and splits at another bond first at 1. M and X stay bonded.", "r²SCAN+rVV10": 0.11, "r²SCAN": 0.12, "rev-vdW-DF2": 0.07, "PBE0-D3(BJ)": 0.18}, {"member": "silicon-rich hydrogenated amorphous silicon nitride (SiN:H) with 13% H", "note": "Of the 6 bonds studied, the molecule splits at another bond first at 1. M and X stay bonded. The path's stretches weren't all joined by saddles' own descents, so it may have a further hump.", "r²SCAN+rVV10": 1.24, "r²SCAN": 1.24, "rev-vdW-DF2": 1.24, "PBE0-D3(BJ)": 1.28}], "agreement": {"margin": 0.1, "all methods": {"on_each_member's_sign": {"agree": 4, "disagree": 0, "too_close_to_tell": 1}, "on_each_pair's_order": {"agree": 9, "disagree": 0, "too_close_to_tell": 1}}, "r²SCAN against r²SCAN+rVV10": {"on_each_member's_sign": {"agree": 5, "disagree": 0}, "on_each_pair's_order": {"agree": 10, "disagree": 0}, "mean_difference": 0.006, "mean_absolute_difference_as_percent_of_the_mean_size": 0.7, "mean_absolute_difference_in_changes_between_members_as_percent_of_their_mean_size": 0.9}, "rev-vdW-DF2 against r²SCAN+rVV10": {"on_each_member's_sign": {"agree": 4, "disagree": 0, "too_close_to_tell": 1}, "on_each_pair's_order": {"agree": 10, "disagree": 0}, "mean_difference": 0.004, "mean_absolute_difference_as_percent_of_the_mean_size": 3.6, "mean_absolute_difference_in_changes_between_members_as_percent_of_their_mean_size": 8.6}, "PBE0-D3(BJ) against r²SCAN+rVV10": {"on_each_member's_sign": {"agree": 5, "disagree": 0}, "on_each_pair's_order": {"agree": 9, "disagree": 0, "too_close_to_tell": 1}, "mean_difference": 0.09, "mean_absolute_difference_as_percent_of_the_mean_size": 10.1, "mean_absolute_difference_in_changes_between_members_as_percent_of_their_mean_size": 7.7}}}, {"quantity": "the lowest energy of reaction, in eV", "methods_and_checks": ["Plane-wave PAW DFT in VASP 6.6.1, at Γ, in periodic amorphous cells with no surface, which a learned potential quenched or annealed and DFT relaxed. The learned potential PET-MAD searched the bonds, and r²SCAN+rVV10 repeated a few. The other methods are single points at its structures. A molecule H–Y splits across a bond M–X, to give M–Y and X–H. It reacts, with no second one to help it, and energies have no zero-point term. A top is a path's highest saddle, and its barrier counts from the lowest minimum found before it, inside the film. A lowest value is among the few bonds that DFT repeated, and a typical one is a mean over about three near the potential's median. Energies over the free gas include the strain of making room in a cell of fixed volume, which a surface would spare, and which can outweigh the bonds' own energies in a dense film or for a large molecule. At a metal, Y usually ends among several cations, of which M is only one and needn't be the nearest, so a film's different bonds can give much the same products. In a silicate X may have no second Si, so that the reaction there cuts no bridge between two Si. These reactions missed our thin check against measurements: the lowest energies of reaction were about 1.1 eV (530%) too low, the measured ones lay between our lowest and typical ones, and one of three orders was wrong. In small molecules all four functionals put such tops about 0.2 eV (15%) under CCSD(T)'s, so their agreement doesn't bound the error. A typical value is also unsure by about 0.2 eV (11 to 27%), from the choice of bonds. In films with a metal, a harder search moved values by up to 0.4 eV (about half their size), and a large molecule's typical ones by far more."], "members": [{"member": "amorphous SiOₓ with x = 1.5", "r²SCAN+rVV10": -1.16, "r²SCAN": -0.88, "rev-vdW-DF2": -0.95, "PBE0-D3(BJ)": -1.06}, {"member": "amorphous SiOₓ with x = 1.75", "r²SCAN+rVV10": -0.97, "r²SCAN": -0.72, "rev-vdW-DF2": -0.72, "PBE0-D3(BJ)": -0.87}, {"member": "hydrogenated amorphous silicon carbide (SiC:H) with 42% H", "r²SCAN+rVV10": -0.97, "r²SCAN": -0.68, "rev-vdW-DF2": -0.72, "PBE0-D3(BJ)": -1.0}, {"member": "hydrogenated amorphous silicon, with 10% H", "r²SCAN+rVV10": -1.74, "r²SCAN": -1.48, "rev-vdW-DF2": -1.64, "PBE0-D3(BJ)": -1.94}, {"member": "silicon-rich hydrogenated amorphous silicon nitride (SiN:H) with 13% H", "r²SCAN+rVV10": -0.99, "r²SCAN": -0.72, "rev-vdW-DF2": -0.77, "PBE0-D3(BJ)": -1.13}], "agreement": {"margin": 0.1, "all methods": {"on_each_member's_sign": {"agree": 5, "disagree": 0}, "on_each_pair's_order": {"agree": 5, "disagree": 0, "too_close_to_tell": 5}}, "r²SCAN against r²SCAN+rVV10": {"on_each_member's_sign": {"agree": 5, "disagree": 0}, "on_each_pair's_order": {"agree": 7, "disagree": 0, "too_close_to_tell": 3}, "mean_difference": 0.27, "mean_absolute_difference_as_percent_of_the_mean_size": 23.2, "mean_absolute_difference_in_changes_between_members_as_percent_of_their_mean_size": 5.8}, "rev-vdW-DF2 against r²SCAN+rVV10": {"on_each_member's_sign": {"agree": 5, "disagree": 0}, "on_each_pair's_order": {"agree": 7, "disagree": 0, "too_close_to_tell": 3}, "mean_difference": 0.206, "mean_absolute_difference_as_percent_of_the_mean_size": 17.7, "mean_absolute_difference_in_changes_between_members_as_percent_of_their_mean_size": 19.7}, "PBE0-D3(BJ) against r²SCAN+rVV10": {"on_each_member's_sign": {"agree": 5, "disagree": 0}, "on_each_pair's_order": {"agree": 5, "disagree": 0, "too_close_to_tell": 5}, "mean_difference": -0.034, "mean_absolute_difference_as_percent_of_the_mean_size": 9.8, "mean_absolute_difference_in_changes_between_members_as_percent_of_their_mean_size": 48.6}}}, {"quantity": "a typical top over the free gas, in eV", "methods_and_checks": ["Plane-wave PAW DFT in VASP 6.6.1, at Γ, in periodic amorphous cells with no surface, which a learned potential quenched or annealed and DFT relaxed. The learned potential PET-MAD searched the bonds, and r²SCAN+rVV10 repeated a few. The other methods are single points at its structures. A molecule H–Y splits across a bond M–X, to give M–Y and X–H. It reacts, with no second one to help it, and energies have no zero-point term. A top is a path's highest saddle, and its barrier counts from the lowest minimum found before it, inside the film. A lowest value is among the few bonds that DFT repeated, and a typical one is a mean over about three near the potential's median. Energies over the free gas include the strain of making room in a cell of fixed volume, which a surface would spare, and which can outweigh the bonds' own energies in a dense film or for a large molecule. At a metal, Y usually ends among several cations, of which M is only one and needn't be the nearest, so a film's different bonds can give much the same products. In a silicate X may have no second Si, so that the reaction there cuts no bridge between two Si. These reactions missed our thin check against measurements: the lowest energies of reaction were about 1.1 eV (530%) too low, the measured ones lay between our lowest and typical ones, and one of three orders was wrong. In small molecules all four functionals put such tops about 0.2 eV (15%) under CCSD(T)'s, so their agreement doesn't bound the error. A typical value is also unsure by about 0.2 eV (11 to 27%), from the choice of bonds. In films with a metal, a harder search moved values by up to 0.4 eV (about half their size), and a large molecule's typical ones by far more."], "members": [{"member": "amorphous SiOₓ with x = 1.5", "note": "It's over 3 bonds. The potential found a path of this reaction's own at only 15 of 24 random bonds.", "r²SCAN+rVV10": 1.62, "r²SCAN": 1.92, "rev-vdW-DF2": 1.69, "PBE0-D3(BJ)": 1.81}, {"member": "amorphous SiOₓ with x = 1.75", "note": "It's over 3 bonds. The potential found a path of this reaction's own at only 12 of 24 random bonds.", "r²SCAN+rVV10": 1.46, "r²SCAN": 1.76, "rev-vdW-DF2": 1.61, "PBE0-D3(BJ)": 1.65}, {"member": "hydrogenated amorphous silicon carbide (SiC:H) with 42% H", "note": "It's over 3 bonds. The potential found a path of this reaction's own at only 8 of 40 random bonds.", "r²SCAN+rVV10": 1.62, "r²SCAN": 1.93, "rev-vdW-DF2": 1.61, "PBE0-D3(BJ)": 1.65}, {"member": "hydrogenated amorphous silicon, with 10% H", "note": "It's over 2 bonds. The potential found a path of this reaction's own at only 7 of 24 random bonds. Of the 3 typical bonds studied, the molecule splits at another bond first at 1. M and X stay bonded at 1 of them.", "r²SCAN+rVV10": 0.8, "r²SCAN": 1.1, "rev-vdW-DF2": 0.64, "PBE0-D3(BJ)": 0.7}, {"member": "silicon-rich hydrogenated amorphous silicon nitride (SiN:H) with 13% H", "note": "It's over 3 bonds. The potential found a path of this reaction's own at only 5 of 24 random bonds. M and X stay bonded at 1 of them.", "r²SCAN+rVV10": 2.5, "r²SCAN": 2.86, "rev-vdW-DF2": 2.4, "PBE0-D3(BJ)": 2.42}], "agreement": {"margin": 0.1, "all methods": {"on_each_member's_sign": {"agree": 5, "disagree": 0}, "on_each_pair's_order": {"agree": 7, "disagree": 0, "too_close_to_tell": 3}}, "r²SCAN against r²SCAN+rVV10": {"on_each_member's_sign": {"agree": 5, "disagree": 0}, "on_each_pair's_order": {"agree": 9, "disagree": 0, "too_close_to_tell": 1}, "mean_difference": 0.314, "mean_absolute_difference_as_percent_of_the_mean_size": 19.6, "mean_absolute_difference_in_changes_between_members_as_percent_of_their_mean_size": 3.7}, "rev-vdW-DF2 against r²SCAN+rVV10": {"on_each_member's_sign": {"agree": 5, "disagree": 0}, "on_each_pair's_order": {"agree": 7, "disagree": 0, "too_close_to_tell": 3}, "mean_difference": -0.01, "mean_absolute_difference_as_percent_of_the_mean_size": 6.1, "mean_absolute_difference_in_changes_between_members_as_percent_of_their_mean_size": 22.2}, "PBE0-D3(BJ) against r²SCAN+rVV10": {"on_each_member's_sign": {"agree": 5, "disagree": 0}, "on_each_pair's_order": {"agree": 8, "disagree": 0, "too_close_to_tell": 2}, "mean_difference": 0.046, "mean_absolute_difference_as_percent_of_the_mean_size": 7.4, "mean_absolute_difference_in_changes_between_members_as_percent_of_their_mean_size": 23.9}}}, {"quantity": "a typical barrier, in eV", "methods_and_checks": ["Plane-wave PAW DFT in VASP 6.6.1, at Γ, in periodic amorphous cells with no surface, which a learned potential quenched or annealed and DFT relaxed. The learned potential PET-MAD searched the bonds, and r²SCAN+rVV10 repeated a few. The other methods are single points at its structures. A molecule H–Y splits across a bond M–X, to give M–Y and X–H. It reacts, with no second one to help it, and energies have no zero-point term. A top is a path's highest saddle, and its barrier counts from the lowest minimum found before it, inside the film. A lowest value is among the few bonds that DFT repeated, and a typical one is a mean over about three near the potential's median. Energies over the free gas include the strain of making room in a cell of fixed volume, which a surface would spare, and which can outweigh the bonds' own energies in a dense film or for a large molecule. At a metal, Y usually ends among several cations, of which M is only one and needn't be the nearest, so a film's different bonds can give much the same products. In a silicate X may have no second Si, so that the reaction there cuts no bridge between two Si. These reactions missed our thin check against measurements: the lowest energies of reaction were about 1.1 eV (530%) too low, the measured ones lay between our lowest and typical ones, and one of three orders was wrong. In small molecules all four functionals put such tops about 0.2 eV (15%) under CCSD(T)'s, so their agreement doesn't bound the error. A typical value is also unsure by about 0.2 eV (11 to 27%), from the choice of bonds. In films with a metal, a harder search moved values by up to 0.4 eV (about half their size), and a large molecule's typical ones by far more."], "members": [{"member": "amorphous SiOₓ with x = 1.5", "note": "It's over 3 bonds. The potential found a path of this reaction's own at only 15 of 24 random bonds.", "r²SCAN+rVV10": 1.55, "r²SCAN": 1.55, "rev-vdW-DF2": 1.54, "PBE0-D3(BJ)": 1.67}, {"member": "amorphous SiOₓ with x = 1.75", "note": "It's over 3 bonds. The potential found a path of this reaction's own at only 12 of 24 random bonds.", "r²SCAN+rVV10": 1.73, "r²SCAN": 1.74, "rev-vdW-DF2": 1.8, "PBE0-D3(BJ)": 1.88}, {"member": "hydrogenated amorphous silicon carbide (SiC:H) with 42% H", "note": "It's over 3 bonds. The potential found a path of this reaction's own at only 8 of 40 random bonds.", "r²SCAN+rVV10": 1.52, "r²SCAN": 1.52, "rev-vdW-DF2": 1.46, "PBE0-D3(BJ)": 1.61}, {"member": "hydrogenated amorphous silicon, with 10% H", "note": "It's over 2 bonds. The potential found a path of this reaction's own at only 7 of 24 random bonds. Of the 3 typical bonds studied, the molecule splits at another bond first at 1. M and X stay bonded at 1 of them.", "r²SCAN+rVV10": 0.55, "r²SCAN": 0.56, "rev-vdW-DF2": 0.46, "PBE0-D3(BJ)": 0.58}, {"member": "silicon-rich hydrogenated amorphous silicon nitride (SiN:H) with 13% H", "note": "It's over 3 bonds. The potential found a path of this reaction's own at only 5 of 24 random bonds. M and X stay bonded at 1 of them.", "r²SCAN+rVV10": 1.0, "r²SCAN": 1.0, "rev-vdW-DF2": 0.97, "PBE0-D3(BJ)": 1.09}], "agreement": {"margin": 0.1, "all methods": {"on_each_member's_sign": {"agree": 5, "disagree": 0}, "on_each_pair's_order": {"agree": 9, "disagree": 0, "too_close_to_tell": 1}}, "r²SCAN against r²SCAN+rVV10": {"on_each_member's_sign": {"agree": 5, "disagree": 0}, "on_each_pair's_order": {"agree": 9, "disagree": 0, "too_close_to_tell": 1}, "mean_difference": 0.004, "mean_absolute_difference_as_percent_of_the_mean_size": 0.3, "mean_absolute_difference_in_changes_between_members_as_percent_of_their_mean_size": 1.0}, "rev-vdW-DF2 against r²SCAN+rVV10": {"on_each_member's_sign": {"agree": 5, "disagree": 0}, "on_each_pair's_order": {"agree": 9, "disagree": 0, "too_close_to_tell": 1}, "mean_difference": -0.024, "mean_absolute_difference_as_percent_of_the_mean_size": 4.1, "mean_absolute_difference_in_changes_between_members_as_percent_of_their_mean_size": 12.7}, "PBE0-D3(BJ) against r²SCAN+rVV10": {"on_each_member's_sign": {"agree": 5, "disagree": 0}, "on_each_pair's_order": {"agree": 9, "disagree": 0, "too_close_to_tell": 1}, "mean_difference": 0.096, "mean_absolute_difference_as_percent_of_the_mean_size": 7.6, "mean_absolute_difference_in_changes_between_members_as_percent_of_their_mean_size": 9.3}}}, {"quantity": "a typical energy of reaction, in eV", "methods_and_checks": ["Plane-wave PAW DFT in VASP 6.6.1, at Γ, in periodic amorphous cells with no surface, which a learned potential quenched or annealed and DFT relaxed. The learned potential PET-MAD searched the bonds, and r²SCAN+rVV10 repeated a few. The other methods are single points at its structures. A molecule H–Y splits across a bond M–X, to give M–Y and X–H. It reacts, with no second one to help it, and energies have no zero-point term. A top is a path's highest saddle, and its barrier counts from the lowest minimum found before it, inside the film. A lowest value is among the few bonds that DFT repeated, and a typical one is a mean over about three near the potential's median. Energies over the free gas include the strain of making room in a cell of fixed volume, which a surface would spare, and which can outweigh the bonds' own energies in a dense film or for a large molecule. At a metal, Y usually ends among several cations, of which M is only one and needn't be the nearest, so a film's different bonds can give much the same products. In a silicate X may have no second Si, so that the reaction there cuts no bridge between two Si. These reactions missed our thin check against measurements: the lowest energies of reaction were about 1.1 eV (530%) too low, the measured ones lay between our lowest and typical ones, and one of three orders was wrong. In small molecules all four functionals put such tops about 0.2 eV (15%) under CCSD(T)'s, so their agreement doesn't bound the error. A typical value is also unsure by about 0.2 eV (11 to 27%), from the choice of bonds. In films with a metal, a harder search moved values by up to 0.4 eV (about half their size), and a large molecule's typical ones by far more."], "members": [{"member": "amorphous SiOₓ with x = 1.5", "note": "It's over 3 bonds. The potential found a path of this reaction's own at only 15 of 24 random bonds.", "r²SCAN+rVV10": -0.14, "r²SCAN": 0.16, "PBE0-D3(BJ)": 0.02}, {"member": "amorphous SiOₓ with x = 1.75", "note": "It's over 3 bonds. The potential found a path of this reaction's own at only 12 of 24 random bonds.", "r²SCAN+rVV10": 0.19, "r²SCAN": 0.47, "rev-vdW-DF2": 0.42, "PBE0-D3(BJ)": 0.28}, {"member": "hydrogenated amorphous silicon carbide (SiC:H) with 42% H", "note": "It's over 3 bonds. The potential found a path of this reaction's own at only 8 of 40 random bonds.", "r²SCAN+rVV10": 0.1, "r²SCAN": 0.38, "rev-vdW-DF2": 0.18, "PBE0-D3(BJ)": 0.1}, {"member": "hydrogenated amorphous silicon, with 10% H", "note": "It's over 3 bonds. The potential found a path of this reaction's own at only 7 of 24 random bonds. M and X stay bonded at 1 of them.", "r²SCAN": 0.69, "rev-vdW-DF2": 0.31, "PBE0-D3(BJ)": 0.2}, {"member": "silicon-rich hydrogenated amorphous silicon nitride (SiN:H) with 13% H", "note": "It's over 3 bonds. The potential found a path of this reaction's own at only 5 of 24 random bonds. M and X stay bonded at 1 of them.", "r²SCAN+rVV10": 0.83, "r²SCAN": 1.16, "rev-vdW-DF2": 0.96, "PBE0-D3(BJ)": 0.65}]}]}